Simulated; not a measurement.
{"formula": "Li2Pb3NpS6", "space_group": "C2/m", "property": "band gap", "method": {"name": "HSE06, without phonons or spin–orbit coupling", "program": "dft", "known_error": "We have no test on such magnets, and in our tests on four magnetic dioxides of actinides HSE06 missed the measured gap by 0.3 eV on average."}, "notes": ["Whether the gap is direct is judged in the zone of the magnetic cell, which is twice as large as the crystal's primitive cell and folds its bands.", "Spin–orbit coupling, which is left out, splits a partly filled f shell, and may change this gap markedly.", "The remaining notes are on the crystal's structure and ground state.", "A partly filled 5f shell has several states in r²SCAN, and a calculation can end in one that is up to 0.1 eV per atom above the lowest, with another gap and another ranking of the magnetic orders.", "The ground state's moments on neptunium are the spins alone, without the orbital moments that spin–orbit coupling brings. The real moments on neptunium, and their order, may be quite different, or they may vanish.", "r²SCAN puts the filled 5f levels of neptunium too high and the empty ones too low, so the real gap may be much wider than r²SCAN's.", "r²SCAN can choose the wrong magnetic order, or give one to a crystal that really has none."], "values": {"band_gap_eV": 1.99, "gap_type": "indirect", "least_direct_gap_eV": 2.07, "band_gap_with_spin_orbit_eV": null}, "structure": {"cell": {"a": 6.937, "b": 12.114, "c": 7.11, "beta": 107.77}, "sites": [["Li", "4g", 0, 0.1843, 0], ["Pb", "2c", 0, 0, 0.5], ["Pb", "4h", 0, 0.3328, 0.5], ["Np", "2b", 0, 0.5, 0], ["S", "4i", 0.2655, 0, 0.2451], ["S", "8j", 0.2381, 0.3407, 0.2172]], "relaxed_in": "r²SCAN", "starting_structure": "a calculated one from the Alexandria database"}, "ground_state": {"method": "r²SCAN", "program": "dft", "energy_above_hull_meV_per_atom": 15, "band_gap_eV": 1.22, "band_gap_with_spin_orbit_eV": 1.05, "magnetic_order": "antiferromagnetic"}, "notes_on_the_results": {"notes": ["HSE06 with spin–orbit coupling isn't set up here for magnets. The change that the coupling makes in r²SCAN would leave a gap of 1.82 eV, but what it does to this partly filled shell there needn't hold in HSE06."]}, "run_times": {"this_property": ["HSE06 single point with band energies, 2 runs (24 atoms, 18 k-points, bands at 8 k-points, spin-polarised): 5.2 to 8.6 min each on 32 vCPUs (AMD EPYC).", "PBEsol+U single point, 2 runs (24 atoms, 6 k-points, spin-polarised): 11 to 43 s each on 4 vCPUs (AMD EPYC).", "PBEsol+U single point (24 atoms, 6 k-points, spin-polarised): 57 s on 16 vCPUs (AMD EPYC).", "PBEsol+U search for the lowest filling of the orbitals (24 atoms, 6 k-points, spin-polarised, light settings): 3.5 min on 4 vCPUs (AMD EPYC).", "Together these used 7.9 vCPU-hours."]}}